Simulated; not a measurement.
{"series": "Wet etching by H₃PO₄, with 3 further water molecules: GaCl₂(H₂O) bound to an element of group V", "what_changes": "the group that leaves", "about": "These values are gathered from the members' own records, and the series may have further members that aren't given here. A pair of members is compared in the methods that have both. The methods disagree on it if two put it in opposite orders, each by more than any stated margin, and it's otherwise too close to tell if one is within that margin. Signs are counted likewise. A percentage is null where the mean size is within the margin. Agreement between methods doesn't show that they're right.", "quantities": [{"quantity": "the free-energy barrier at 25 °C, in kJ/mol, as the largest rise from the separate reactants, their complex or an intermediate", "methods_and_checks": ["Each cluster is a free molecule, whose name gives the bond that breaks after a dash, or as atoms 1 and 2 of its SMILES, and one step's rate isn't a film's etch rate. The functionals' values are def2-TZVPD single points by PySCF 2.15.1, in SMD water unless another continuum is named, on B3LYP-D4's structures, which a learned potential proposed, and with B3LYP-D4's vibrations. Any CCSD(T) is Psi4 1.11's DLPNO, with MP2's correction to the basis limit and ωB97M-V's solvation. The separate reactants are the cluster alone, and the etchant with its waters, each at 1 mol/L but for water, which is pure. Every method's barrier is along the path whose top is the lowest found by ωB97M-V, though it may start from a minimum beside that path, and every method's highest free energy is on that same path, which needn't be the lowest by the other methods. These calculations missed their check against measurements. ωB97M-V's barriers are 13 kJ/mol (17%) off on average for molecules in water, and order 49 of 53 clearly different pairs rightly, but its differences are about as far off as the measured ones are large. Against films' etch rates it's 27 kJ/mol (30%) off for Si, Ge and their compounds, and 44 (54%) too low for metals' oxides. It orders only 24 of 35 clear pairs of films rightly, and wrongly makes nitride faster than silica in dilute HF, and Ge slower than Si in H₂O₂.", "A metal starts with at most four neighbours here, fewer than it has in many solids, and so may react far more easily than its film. Its levels include its uptake of water, which is taken to be fast, so they aren't like for like with a nonmetal's. It can take up only the case's own few waters, which it shares with any second metal, so it may still have too few."], "members": [{"member": "GaCl₂(H₂O)–NH₂", "note": "Binding first. The cluster's form has NH₃(Ga) and OH(Ga) in place of the named form's NH₂(Ga) and OH₂(Ga), since none was found that is clearly lower by ωB97M-V.", "ωB97M-V": 50.6, "PBE0-D3(BJ)": 39.0, "r²SCAN-D4": 44.9, "LC-ωPBE-D3(BJ)": 43.4, "ωB97M-V in C-PCM": 48.3}, {"member": "GaCl₂(H₂O)–PH₂", "note": "Binding first.", "ωB97M-V": 49.9, "r²SCAN-D4": 35.8, "ωB97M-V in C-PCM": 54.1}, {"member": "GaCl₂(H₂O)–AsH₂", "note": "Binding first.", "ωB97M-V": 58.3, "PBE0-D3(BJ)": 52.9, "r²SCAN-D4": 48.8, "LC-ωPBE-D3(BJ)": 46.0, "ωB97M-V in C-PCM": 76.9}, {"member": "GaCl₂(H₂O)–SbH₂", "note": "Binding first.", "ωB97M-V": 84.4, "PBE0-D3(BJ)": 82.9, "r²SCAN-D4": 78.9, "LC-ωPBE-D3(BJ)": 71.6, "ωB97M-V in C-PCM": 103.9}]}, {"quantity": "the path's highest free energy above the separate reactants at 25 °C, in kJ/mol", "methods_and_checks": ["Each cluster is a free molecule, whose name gives the bond that breaks after a dash, or as atoms 1 and 2 of its SMILES, and one step's rate isn't a film's etch rate. The functionals' values are def2-TZVPD single points by PySCF 2.15.1, in SMD water unless another continuum is named, on B3LYP-D4's structures, which a learned potential proposed, and with B3LYP-D4's vibrations. Any CCSD(T) is Psi4 1.11's DLPNO, with MP2's correction to the basis limit and ωB97M-V's solvation. The separate reactants are the cluster alone, and the etchant with its waters, each at 1 mol/L but for water, which is pure. Every method's barrier is along the path whose top is the lowest found by ωB97M-V, though it may start from a minimum beside that path, and every method's highest free energy is on that same path, which needn't be the lowest by the other methods. These calculations missed their check against measurements. ωB97M-V's barriers are 13 kJ/mol (17%) off on average for molecules in water, and order 49 of 53 clearly different pairs rightly, but its differences are about as far off as the measured ones are large. Against films' etch rates it's 27 kJ/mol (30%) off for Si, Ge and their compounds, and 44 (54%) too low for metals' oxides. It orders only 24 of 35 clear pairs of films rightly, and wrongly makes nitride faster than silica in dilute HF, and Ge slower than Si in H₂O₂.", "A metal starts with at most four neighbours here, fewer than it has in many solids, and so may react far more easily than its film. Its levels include its uptake of water, which is taken to be fast, so they aren't like for like with a nonmetal's. It can take up only the case's own few waters, which it shares with any second metal, so it may still have too few."], "members": [{"member": "GaCl₂(H₂O)–NH₂", "ωB97M-V": 39.0, "PBE0-D3(BJ)": 35.9, "r²SCAN-D4": 30.6, "LC-ωPBE-D3(BJ)": 41.5, "ωB97M-V in C-PCM": 25.3}, {"member": "GaCl₂(H₂O)–PH₂", "ωB97M-V": 38.5, "r²SCAN-D4": 34.3, "ωB97M-V in C-PCM": 35.3}, {"member": "GaCl₂(H₂O)–AsH₂", "ωB97M-V": 43.7, "PBE0-D3(BJ)": 39.2, "r²SCAN-D4": 35.4, "LC-ωPBE-D3(BJ)": 40.9, "ωB97M-V in C-PCM": 55.3}, {"member": "GaCl₂(H₂O)–SbH₂", "ωB97M-V": 71.0, "PBE0-D3(BJ)": 57.1, "r²SCAN-D4": 55.1, "LC-ωPBE-D3(BJ)": 51.1, "ωB97M-V in C-PCM": 84.6}]}, {"quantity": "the free energy of the whole reaction with the neutral reagent, between separate molecules with no explicit water at 25 °C, in kJ/mol", "methods_and_checks": ["Each cluster is a free molecule, whose name gives the bond that breaks after a dash, or as atoms 1 and 2 of its SMILES, and one step's rate isn't a film's etch rate. The functionals' values are def2-TZVPD single points by PySCF 2.15.1, in SMD water unless another continuum is named, on B3LYP-D4's structures, which a learned potential proposed, and with B3LYP-D4's vibrations. Any CCSD(T) is Psi4 1.11's DLPNO, with MP2's correction to the basis limit and ωB97M-V's solvation. The separate reactants are the cluster alone, and the etchant with its waters, each at 1 mol/L but for water, which is pure.", "Against eight measured equilibria, ωB97M-V's net reactions are 28 kJ/mol (109%) too favourable for the four in which HF replaces a borate's OH, and 6 (47%) off on average for the rest."], "members": [{"member": "GaCl₂(H₂O)–NH₂", "note": "The form of [NH2][Ga](<-[OH2])([Cl])[Cl] that is used has NH₃(Ga) and OH(Ga) in place of the named form's NH₂(Ga) and OH₂(Ga), since none was found that is clearly lower by ωB97M-V.", "ωB97M-V": 19.7, "PBE0-D3(BJ)": 21.1, "r²SCAN-D4": 20.2, "LC-ωPBE-D3(BJ)": 22.8, "CCSD(T)": 22.6, "ωB97M-V in C-PCM": 18.2}, {"member": "GaCl₂(H₂O)–PH₂", "ωB97M-V": -40.7, "PBE0-D3(BJ)": -33.1, "r²SCAN-D4": -41.4, "LC-ωPBE-D3(BJ)": -43.0, "CCSD(T)": -38.2, "ωB97M-V in C-PCM": -45.5}, {"member": "GaCl₂(H₂O)–AsH₂", "ωB97M-V": -26.1, "PBE0-D3(BJ)": -19.3, "r²SCAN-D4": -28.8, "LC-ωPBE-D3(BJ)": -30.9, "CCSD(T)": -23.7, "ωB97M-V in C-PCM": -32.0}, {"member": "GaCl₂(H₂O)–SbH₂", "ωB97M-V": -20.2, "PBE0-D3(BJ)": -11.8, "r²SCAN-D4": -22.8, "LC-ωPBE-D3(BJ)": -25.8, "CCSD(T)": -17.2, "ωB97M-V in C-PCM": -25.6}], "agreement": {"margin": 4.0, "all methods": {"on_each_member's_sign": {"agree": 4, "disagree": 0}, "on_each_pair's_order": {"agree": 6, "disagree": 0}}, "PBE0-D3(BJ) against ωB97M-V": {"on_each_member's_sign": {"agree": 4, "disagree": 0}, "on_each_pair's_order": {"agree": 6, "disagree": 0}, "mean_difference": 6.05, "mean_absolute_difference_as_percent_of_the_mean_size": 22.7, "mean_absolute_difference_in_changes_between_members_as_percent_of_their_mean_size": 11.7}, "r²SCAN-D4 against ωB97M-V": {"on_each_member's_sign": {"agree": 4, "disagree": 0}, "on_each_pair's_order": {"agree": 6, "disagree": 0}, "mean_difference": -1.37, "mean_absolute_difference_as_percent_of_the_mean_size": 6.1, "mean_absolute_difference_in_changes_between_members_as_percent_of_their_mean_size": 6.1}, "LC-ωPBE-D3(BJ) against ωB97M-V": {"on_each_member's_sign": {"agree": 4, "disagree": 0}, "on_each_pair's_order": {"agree": 6, "disagree": 0}, "mean_difference": -2.4, "mean_absolute_difference_as_percent_of_the_mean_size": 14.8, "mean_absolute_difference_in_changes_between_members_as_percent_of_their_mean_size": 15.3}, "CCSD(T) against ωB97M-V": {"on_each_member's_sign": {"agree": 4, "disagree": 0}, "on_each_pair's_order": {"agree": 6, "disagree": 0}, "mean_difference": 2.7, "mean_absolute_difference_as_percent_of_the_mean_size": 10.1, "mean_absolute_difference_in_changes_between_members_as_percent_of_their_mean_size": 1.2}, "ωB97M-V in C-PCM against ωB97M-V": {"on_each_member's_sign": {"agree": 4, "disagree": 0}, "on_each_pair's_order": {"agree": 6, "disagree": 0}, "mean_difference": -4.4, "mean_absolute_difference_as_percent_of_the_mean_size": 16.5, "mean_absolute_difference_in_changes_between_members_as_percent_of_their_mean_size": 7.4}}}]}